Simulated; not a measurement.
{"formula": "FeCo14Zn", "space_group": "Amm2", "property": "electric field gradients and quadrupole couplings", "method": {"name": "r²SCAN", "program": "dft", "known_error": "In our tests on 74 crystals, none a known magnet or with a U, 83 quadrupole couplings lay typically 10% from the measured ones, but small ones can be far off, and in four salts with nearly degenerate d orbitals Fe's Mössbauer splittings were mostly 1.6 to 3 times too large."}, "notes": ["The gradients are for atoms at rest. Vzz is the tensor's principal value of largest size. A coupling is the size of eQVzz/h, for the isotope's tabulated quadrupole moment Q (Stone, IAEA, INDC(NDS)-0833, 2021). A site's number counts its element's sites in the structure's order.", "The gradients are those of the magnetic state, whose order, uneven filling of the orbitals or slight distortion can give a site a gradient or an asymmetry that the structure's symmetry forbids. Where it makes a site's atoms differ, the largest is given. An NQR line leaves out the hyperfine field of that order, which would split it.", "The remaining notes are on the crystal's structure and ground state.", "r²SCAN puts the magnetic metals Cr, Fe and Co too low in energy beside many of their compounds, so one that has been made can seem unstable, most of all where that element is among its competing phases.", "r²SCAN can give a metal moments that are too large, or that the real one lacks, and can choose the wrong order."], "caution": "Some of these results are doubtful; see the notes after them.", "structure": {"cell": {"a": 8.133, "b": 4.99, "c": 8.632}, "sites": [["Fe", "2a", 0, 0, 0], ["Co", "2b", 0.5, 0, 0.1701], ["Co", "2b", 0.5, 0, 0.6713], ["Co", "4c", 0.256, 0, 0.8364], ["Co", "4c", 0.2492, 0, 0.3351], ["Co", "4d", 0, 0.2456, 0.2512], ["Co", "4e", 0.5, 0.247, 0.9193], ["Co", "8f", 0.2558, 0.2523, 0.0879], ["Zn", "2a", 0, 0, 0.5049]], "relaxed_in": "r²SCAN", "starting_structure": "a calculated one from the Alexandria database"}, "values": {"sites": {"Fe": {"Vzz_1e21_V_per_m2": 2.45, "asymmetry": 0.1}, "Co1": {"Vzz_1e21_V_per_m2": 0.67, "asymmetry": 0.6, "Vzz_axis": "along c", "isotope": "59Co", "quadrupole_coupling_size_MHz": 6.82, "highest_NQR_line_MHz": 1.41}, "Co2": {"Vzz_1e21_V_per_m2": 1.15, "asymmetry": 0.87, "Vzz_axis": "along a", "isotope": "59Co", "quadrupole_coupling_size_MHz": 11.7, "highest_NQR_line_MHz": 2.3}, "Co3": {"Vzz_1e21_V_per_m2": -1.43, "asymmetry": 0.96, "Vzz_axis": "at 23° to its shortest bond (to Co)", "isotope": "59Co", "quadrupole_coupling_size_MHz": 14.5, "highest_NQR_line_MHz": 2.81}, "Co4": {"Vzz_1e21_V_per_m2": -1.21, "asymmetry": 0.52, "Vzz_axis": "along b (towards a neighbouring Co)", "isotope": "59Co", "quadrupole_coupling_size_MHz": 12.3, "highest_NQR_line_MHz": 2.56}, "Co5": {"Vzz_1e21_V_per_m2": 3.35, "asymmetry": 0.48, "Vzz_axis": "towards a neighbouring Zn", "isotope": "59Co", "quadrupole_coupling_size_MHz": 34.0, "highest_NQR_line_MHz": 7.11}, "Co6": {"Vzz_1e21_V_per_m2": -0.92, "asymmetry": 0.26, "Vzz_axis": "towards a neighbouring Co", "isotope": "59Co", "quadrupole_coupling_size_MHz": 9.39, "highest_NQR_line_MHz": 2.0}, "Co7": {"Vzz_1e21_V_per_m2": 1.64, "asymmetry": 0.98, "isotope": "59Co", "quadrupole_coupling_size_MHz": 16.7, "highest_NQR_line_MHz": 3.2}, "Zn": {"Vzz_1e21_V_per_m2": 0.64, "asymmetry": 0.24, "isotope": "67Zn", "quadrupole_coupling_size_MHz": 1.89, "highest_NQR_line_MHz": 0.56}}}, "ground_state": {"method": "r²SCAN", "program": "dft", "energy_above_hull_meV_per_atom": 65, "magnetic_order": "ferromagnetic"}, "notes_on_the_results": {"notes": ["At Co1, a coarser mesh of k-points changes the gradient by 8%.", "At Co2, a coarser mesh of k-points changes the gradient by 5%.", "At Co6, a coarser mesh of k-points changes the gradient by 7%.", "By Löwdin's projections, Co3's d orbitals hold 7.77 electrons, and dxy + dx²−y² − (dxz + dyz)/2 − dz² is −0.03, with z along the axis of Vzz; Co5's d orbitals hold 7.80 electrons, and dxy + dx²−y² − (dxz + dyz)/2 − dz² is +0.06, with z along the axis of Vzz; Co7's d orbitals hold 7.79 electrons, and dxy + dx²−y² − (dxz + dyz)/2 − dz² is +0.03, with z along the axis of Vzz. These counts move charge from anions to cations, so they compare only between sites with like neighbours, and to about 0.03 electron. A positive imbalance makes Vzz more positive, but uneven p orbitals, which aren't counted, often outweigh it.", "At Fe and Zn, a coarser mesh of k-points may change the gradient by up to a quarter, or by 0.04 × 10²¹ V/m² where it is small.", "Where the asymmetry is near 1, Vzz's sign and axis say little."]}, "run_times": {"this_property": ["r²SCAN single point with electric field gradients, 2 runs (16 atoms, spin-polarised): 1.9 min (480 k-points) and 9.2 min (1,080 k-points) on 16 vCPUs.", "r²SCAN single point (16 atoms, 1,200 k-points, spin-polarised): 8.0 min on 16 vCPUs (Intel Xeon).", "Together these used 5.1 vCPU-hours."]}}